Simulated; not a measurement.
{"formula": "SrBe2MnF8", "space_group": "C2/m", "property": "band gap", "method": {"name": "HSE06, without phonons or spin–orbit coupling", "program": "dft"}, "notes": ["The least direct gap is taken within one spin.", "Excitations within a partly filled d shell can absorb light far below this gap.", "Coordinates of k are in the reciprocal axes of the conventional cell.", "The remaining notes are on the crystal's structure and ground state.", "r²SCAN+U can choose the wrong magnetic order, or give one to a crystal that really has none."], "caution": "The crystal's structure or ground state is in some doubt; see the notes after the results.", "structure": {"cell": {"a": 7.869, "b": 5.317, "c": 7.508, "beta": 93.35}, "sites": [["Sr", "2a", 0, 0, 0], ["Be", "4i", 0.3779, 0, 0.7302], ["Mn", "2c", 0, 0, 0.5], ["F", "4i", 0.2558, 0, 0.5658], ["F", "4i", 0.3, 0, 0.9153], ["F", "8j", 0.0114, 0.2566, 0.276]], "relaxed_in": "r²SCAN+U (U = 1.7 eV on Mn)", "starting_structure": "a calculated one from the Alexandria database"}, "values": {"band_gap_eV": 5.94, "gap_type": "indirect", "valence_top_at": "zone-boundary point k = (0.5, 0.5, −0.5)", "conduction_bottom_at": "Γ", "least_direct_gap_eV": 6.04, "least_direct_gap_at": "Γ", "sizes_of_the_largest_moments_within_atomic_spheres_μB": {"Mn": 4.22}}, "ground_state": {"method": "r²SCAN+U", "program": "dft", "energy_above_hull_meV_per_atom": 38, "band_gap_eV": 4.76, "magnetic_order": "ferromagnetic", "kind_of_order_is_decided_in_this_method": false}, "notes_on_the_results": {"notes": ["Both edges belong to the majority spin.", "The remaining notes are on the crystal's structure and ground state.", "The magnetic order is undecided, since the lowest states are too close to rank with confidence.", "The gap depends on the order: in r²SCAN+U and on the same k-points, another state, with opposed spins and no net moment, has a gap that is 0.15 eV wider."], "on_the_method": {"known_error": "We have no test on such salts of divalent manganese, and in our tests on ten ionic halides without moments, to which it gave 4 to 6 eV, HSE06 was 1.1 to 2.6 eV narrower than the measured band gap."}}, "run_times": {"this_property": ["HSE06 single point (12 atoms, 32 k-points, spin-polarised): 18 s on 16 vCPUs (Intel Xeon)."]}}